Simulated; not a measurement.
{"formula": "Ag2GeS3", "space_group": "Cmc2_1", "property": "relaxed structure and ground state", "method": {"name": "r²SCAN", "program": "VASP 6.6.1", "in_general": "The crystal is relaxed with density functional theory in VASP, a plane-wave PAW code, using r²SCAN, a meta-GGA functional, with spin. DFT starts from a learned potential's guess (PET-MAD or PET-OMat) where that lies near the starting structure, and from the starting structure too where the guess goes far. A few collinear magnetic orders are tried wherever a moment survives, and the relaxation keeps the starting symmetry unless such an order lowers it. All this is at 0 K, for perfectly ordered crystals, without zero-point energy, spin–orbit coupling, a Hubbard U or long-range dispersion forces. VASP gives the energies, forces and stresses, and our own optimiser moves the atoms and the cell, with the stress corrected for the finite cutoff."}, "structure": {"cell": {"a": 11.808, "b": 7.053, "c": 6.448}, "sites": [["Ag", "8b", 0.1548, 0.1457, 0], ["Ge", "4a", 0, 0.3414, 0.4711], ["S", "4a", 0, 0.3589, 0.8349], ["S", "8b", 0.1567, 0.1965, 0.3887]], "relaxed_in": "r²SCAN", "starting_structure": "a calculated one from the Materials Project", "before_relaxation": {"space_group": "Cmc2_1", "cell": {"a": 11.824, "b": 7.03, "c": 6.446}, "sites": [["Ag", "8b", 0.1554, 0.1498, 0], ["Ge", "4a", 0, 0.3392, 0.4721], ["S", "4a", 0, 0.3598, 0.8358], ["S", "8b", 0.1563, 0.1938, 0.3896]]}}, "values": {"volume_Å3_per_atom": 22.38, "density_g_per_cm3": 4.76, "formation_energy_eV_per_atom": -0.296, "cohesive_energy_eV_per_atom": 3.36, "band_gap_eV": 0.92, "least_direct_gap_eV": 1.11, "magnetic_order": "none"}, "notes_on_the_results": {"notes": ["Relaxed Ag₂GeS₃: space group Cmc2_1, 12 atoms in the primitive cell, 22.38 Å³ per atom, 4.76 g/cm³", "Neighbours: Ag has 4 S at 2.52 to 2.60 Å [AgS₄ tetrahedron, angles 102 to 116°]. Ge has 4 S (2 at 2.18, 1 at 2.29 and 1 at 2.35 Å) [GeS₄ tetrahedron, angles 106 to 116°]. S1 has 2 Ge at 2.29 and 2.35 Å (116° apart) and 2 Ag at 2.60 Å. S2 has 1 Ge at 2.18 Å and 3 Ag (1 at 2.52, 1 at 2.53 and 1 at 2.59 Å). The shortest Ag–Ag distance is 3.66 Å, Ag–Ge 3.80 Å and Ge–Ge 3.92 Å.", "Formation energy: −0.296 eV per atom, from fcc Ag (space group Fm-3m), Ge (space group Fd-3m) and orthorhombic S₈ (space group Fddd).", "Magnetism: no moments survive from a start with parallel spins.", "Band gap (r²SCAN): 0.92 eV, indirect, from a point near k = (1, 0.17, 0) to Γ. The least direct gap is 1.11 eV, at Γ. Here k is in the reciprocal axes of the conventional cell."]}, "run_times": {"this_calculation": ["VASP, r²SCAN single point, 2 runs (12 atoms): 2.7 min (3×3×3 k-mesh, spin-polarised, light settings) and 6.5 min (96 k-points) on 4 vCPUs.", "VASP, r²SCAN single point (12 atoms, 128 k-points): 3.1 min on 16 vCPUs (AMD EPYC).", "The learned potential PET-OMat, finite-difference Hessian to precondition DFT's relaxation (12 atoms): 9 s on 4 vCPUs (Intel Xeon).", "VASP, r²SCAN relaxation (12 atoms, 36 k-points, 3 steps): 5.2 min on 16 vCPUs (AMD EPYC).", "VASP, r²SCAN single point with band energies (12 atoms, 96 k-points, bands at 107 k-points): 7.5 min on 16 vCPUs (AMD EPYC).", "Together these used 4.8 vCPU-hours."]}}